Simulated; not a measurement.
{"formula": "Mg3Au8", "space_group": "C2/m", "property": "optical response and colour of a metal", "method": {"name": "r²SCAN", "program": "dft", "known_error": "In our tests on 21 metals, its reflectance near 633 nm missed the measured one by 4 percentage points in the median, but by 19 to 28 in copper, TiN and AuAl₂, and in an earlier test by 38 in VN."}, "notes": ["The spectrum is that of independent particles, without local fields or spin–orbit coupling. The free electrons' damping isn't calculated, but taken as 0.1 eV. The transitions between bands are smeared by 0.1 eV, and their lifetimes, which would smooth peaks and dips, are left out.", "A reflectance is a flat surface's at normal incidence, and the colour is that of its mirror reflection in daylight. They and ε are means over polarisations. The film is free-standing and has that mean ε, and the sunlight is AM1.5G. The sphere is far smaller than the wavelength, and a value for a range is a mean over photon energy.", "r²SCAN puts the filled d bands of Au too high, so any transitions from them begin too low, in a true metal by some tenths of an eV.", "The lowest plasmon is taken as the first energy at which ε₁ rises through zero with an ε₂ under 2, or under 5 if that zero is sharp."], "structure": {"cell": {"a": 9.324, "b": 4.024, "c": 10.472, "beta": 104.32}, "sites": [["Mg", "2a", 0, 0, 0], ["Mg", "4i", 0.0996, 0, 0.6418], ["Au", "4i", 0.1806, 0, 0.2725], ["Au", "4i", 0.2723, 0, 0.91], ["Au", "4i", 0.3699, 0, 0.5451], ["Au", "4i", 0.4558, 0, 0.1811]], "relaxed_in": "r²SCAN", "starting_structure": "a calculated one from the Alexandria database"}, "values": {"unscreened_plasma_energy_of_free_electrons_eV": 6.78, "least_unscreened_plasma_energy_over_polarisations_eV": 6.06, "polarisation_of_plasmon_and_onset": "in the direction in which the crystal conducts best", "lowest_plasmon_eV": null, "interband_onset_eV": null, "reflectance_percent": {"450 nm": 54, "550 nm": 73, "633 nm": 80, "650 nm": 81}, "permittivity_at_633_nm": {"ε1": -17, "ε2": 10}, "interband_ε2": {"0.5 eV": 82, "0.75 eV": 52, "1 eV": 35, "1.25 eV": 27, "1.5 eV": 19, "2 eV": 8.9, "3 eV": 7.8, "5 eV": 4.3}, "plasmonic_quality_−ε1/ε2_at_633_nm": 1.7, "colour_CIELAB": {"L*": 88, "a*": 1, "b*": 15, "C*": 15}, "sunlight_absorbed_by_an_opaque_piece_percent": 24, "daylight_through_a_10_nm_film_percent": 38, "width_of_hyperbolic_range_eV": 0.0, "absorption_of_a_small_sphere_in_water_um2_per_um3": {"400 to 700 nm": 24, "700 to 1350 nm": 2.5}, "mean_interband_ε2_from_800_to_2500_nm": 40}, "ground_state": {"method": "r²SCAN", "program": "dft", "energy_above_hull_meV_per_atom": 3, "magnetic_order": "none"}, "notes_on_the_results": {"notes": ["The free electrons' plasma energy is 6.78 eV (7.8 perpendicular to the bc plane, 6.3 along b and 6.1 along c). The plasmon is given for light polarised in the direction in which the crystal conducts best. That polarisation's ε₁ first rises through zero at 6.62 eV, but with an ε₂ of 3.4 that is too damped to count as a plasmon. With such a loss a zero counts only if its width is under a fifth of its energy, and this one's width is more than that energy. That polarisation has no plasmon up to 22 eV.", "For light polarised in the direction in which the crystal conducts best, the ε₂ of the transitions between bands is already over 1 at 0.3 eV, the lowest energy that is looked at, so no onset is given.", "At 633 nm, depending on the polarisation, the reflectance runs from 77 to 84%, a contrast of 7 points.", "The absorption of a small sphere of it in water has no strong, clear peak between 0.5 and 5 eV, but rises to 100 μm² per μm³ by 5 eV. The sphere's plasmon needs ε₁ near −3.5 and a small ε₂.", "From 6.91 eV to 8 eV, the highest that is looked at, ε₁ is negative for one polarisation and positive for another, and that is the widest of several such stretches. But to count as hyperbolic it has to be larger in size than ε₂ in both, and no such range is 0.05 eV wide. Within that stretch it comes nearest at 7.56 eV, where ε is −0.17 + 3.1i perpendicular to the bc plane and 0.18 + 3.2i along b."]}, "run_times": {"this_property": ["r²SCAN single point with independent-particle optics (11 atoms, 384 k-points, 192-point k-mesh for the optics, 150 bands, k·p interpolation between the k-points): 54 s on 16 vCPUs (AMD EPYC)."]}}